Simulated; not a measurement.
{"formula": "ZrIrPt2", "space_group": "P4/mmm", "property": "plasma frequency and Fermi velocity", "method": {"name": "r²SCAN", "program": "The DFT code and BoltzTraP2 26.3.1", "known_error": "In our tests on 28 metals, its plasma frequencies missed the measured ones by 13% in the median and were mostly too high, most of all in the magnets Fe and FeSn, at 1.7 and 2.6 times the measured."}, "notes": ["BoltzTraP2 interpolated the bands from 292 irreducible k-points. The sums over the Fermi surface are at 300 K, without spin–orbit coupling. The plasma frequency is Drude's, unscreened. All electrons are taken to have one mean free path λ, which isn't calculated. Correlations that make electrons heavier are left out."], "values": {"plasma_frequency_eV": 4.58, "rms_fermi_velocity_1e5_m_per_s": 4.34, "resistivity_times_mean_free_path_1e-16_ohm_m2": 11.5, "lowest_plasma_frequency_eV": 4.37, "highest_plasma_frequency_eV": 4.98, "resistivity_times_mean_free_path_along_best_axis_1e-16_ohm_m2": 9.2, "resistivity_times_mean_free_path_along_worst_axis_1e-16_ohm_m2": 13.1}, "structure": {"cell": {"a": 3.966, "c": 4.054}, "sites": [["Zr", "1a", 0, 0, 0], ["Ir", "1c", 0.5, 0.5, 0], ["Pt", "2e", 0, 0.5, 0.5]], "relaxed_in": "r²SCAN", "starting_structure": "a calculated one from the Alexandria database"}, "ground_state": {"method": "r²SCAN", "program": "dft", "energy_above_hull_meV_per_atom": 29, "magnetic_order": "none"}, "notes_on_the_results": {"notes": ["The plasma frequency is 4.37 eV in the ab plane and 4.98 along c, with a root mean square of 4.58. On their own k-mesh, these sums have 0.68 states per eV and atom at the Fermi level.", "The resistivity times λ is 13.1 × 10⁻¹⁶ Ω m² in the ab plane and 9.20 along c, with a harmonic mean of 11.5."]}, "run_times": {"this_property": ["r²SCAN single point with band energies, 3 runs (4 atoms, 686 k-points): from 7 s (bands at 120 k-points) to 13 s (bands at 320 k-points) on 4 vCPUs (AMD EPYC), summing to 31 s.", "BoltzTraP2, band interpolation and Boltzmann transport, 2 runs (4 atoms, 5 bands): 8 s (120 irreducible k-points) and 9 s (292 irreducible k-points) on 4 vCPUs (AMD EPYC).", "Together these used 3.2 vCPU-minutes."]}}